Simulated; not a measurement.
{"formula": "Nb2FePt", "space_group": "P4/mmm", "property": "Bader charges", "method": {"name": "r²SCAN, with Bader's analysis of the density", "program": "our DFT code", "known_error": "In our tests on over 100 crystals, our DFT code's and VASP's mean charges of an element differed by 0.01 e in the median, and by about 0.3 e at most, in perchlorates, where our DFT code's match a calculation with all the electrons."}, "notes": ["A Bader charge is not an oxidation state: in a salt it's usually smaller, and in an alloy it also counts how the atoms share the space.", "Our own script averages the atoms' charges, and gives any maximum of the density on a bond between two like atoms of a non-metal or metalloid to those atoms.", "Electrons between the atoms, as in an electride, count as an atom's unless the density has a maximum there.", "The values leave out spin–orbit coupling.", "The remaining notes are on the crystal's structure and ground state.", "r²SCAN puts the magnetic metals Cr, Fe and Co too low in energy beside many of their compounds, so one that has been made can seem unstable, most of all where that element is among its competing phases.", "r²SCAN can give a metal moments that are too large, or that the real one lacks, and can choose the wrong order."], "caution": "The crystal's structure or ground state is in some doubt; see the notes after the results.", "structure": {"cell": {"a": 2.882, "c": 7.438}, "sites": [["Nb", "2g", 0, 0, 0.2265], ["Fe", "1c", 0.5, 0.5, 0], ["Pt", "1d", 0.5, 0.5, 0.5]], "relaxed_in": "r²SCAN", "starting_structure": "a calculated one from the Alexandria database"}, "values": {"mean_charges_e": {"Nb": 0.9, "Fe": -0.68, "Pt": -1.12}, "mean_basin_volumes_Å3": {"Nb": 14.1, "Fe": 13.8, "Pt": 19.8}}, "ground_state": {"method": "r²SCAN", "program": "our DFT code", "energy_above_hull_meV_per_atom": 146, "magnetic_order": "ferromagnetic", "kind_of_order_is_decided_in_this_method": false}, "notes_on_the_results": {"notes": ["The remaining notes are on the crystal's structure and ground state.", "The magnetic order is undecided, since the lowest states are too close to rank with confidence."]}, "run_times": {"this_property": ["Our DFT code, r²SCAN single point with Bader charges (4 atoms, 3,456 k-points, spin-polarised): 2.2 min on 4 vCPUs (Intel Xeon)."]}}